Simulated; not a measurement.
{"formula": "KSb5S8", "space_group": "Pc", "property": "relaxed structure and ground state", "method": {"name": "BLYP", "program": "dft", "in_general": "The crystal is relaxed with density functional theory in a plane-wave PAW code, using BLYP, a GGA functional, with spin. DFT starts from a learned potential's guess (PET-MAD or PET-OMat) where that lies near the starting structure, and from the starting structure too where the guess goes far. A few collinear magnetic orders are tried wherever a moment survives, and the relaxation keeps the starting symmetry unless such an order lowers it. All this is at 0 K, for perfectly ordered crystals, without zero-point energy, spin–orbit coupling, a Hubbard U or long-range dispersion forces."}, "values": {"volume_Å3_per_atom": 34.53, "density_g_per_cm3": 3.11, "formation_energy_eV_per_atom": -0.411, "band_gap_eV": 1.73, "least_direct_gap_eV": 1.74, "magnetic_order": "none"}, "structure": {"cell": {"a": 9.869, "b": 20.852, "c": 13.906, "beta": 137.5}, "sites": [["K", "2a", 0, 0.053, 0], ["K", "2a", 0.0309, 0.4561, 0.2704], ["Sb", "2a", 0.1311, 0.1161, 0.7559], ["Sb", "2a", 0.3612, 0.2607, 0.2805], ["Sb", "2a", 0.3402, 0.243, 0.59], ["Sb", "2a", 0.4314, 0.3668, 0.058], ["Sb", "2a", 0.563, 0.0447, 0.4802], ["Sb", "2a", 0.5068, 0.477, 0.7204], ["Sb", "2a", 0.7231, 0.142, 0.3354], ["Sb", "2a", 0.8036, 0.2254, 0.0411], ["Sb", "2a", 0.9015, 0.2863, 0.8363], ["Sb", "2a", 1.0147, 0.3548, 0.5496], ["S", "2a", 0.1437, 0.1699, 0.2342], ["S", "2a", 0.0615, 0.3877, 0.8486], ["S", "2a", 0.09, 0.1023, 0.5575], ["S", "2a", 0.1403, 0.4676, 0.5772], ["S", "2a", 0.3264, 0.2893, 0.75], ["S", "2a", 0.357, 0.2375, 0.1054], ["S", "2a", 0.4793, 0.0728, 0.967], ["S", "2a", 0.5058, 0.4042, 0.2657], ["S", "2a", 0.5502, 0.3306, 0.6209], ["S", "2a", 0.5503, 0.0371, 0.2933], ["S", "2a", 0.4954, 0.4901, 0.0428], ["S", "2a", 0.7005, 0.1947, 0.4836], ["S", "2a", 0.6894, 0.1741, 0.8324], ["S", "2a", 0.9417, 0.3256, 0.0323], ["S", "2a", 0.9302, 0.0185, 0.7067], ["S", "2a", 0.9972, 0.3108, 0.3756]], "relaxed_in": "BLYP", "starting_structure": "a calculated one from the Materials Project", "before_relaxation": {"space_group": "Pc", "cell": {"a": 8.375, "b": 19.658, "c": 12.339, "beta": 131.91}, "sites": [["K", "2a", 0, 0.0506, 0], ["K", "2a", 0.0701, 0.4425, 0.2672], ["Sb", "2a", 0.0694, 0.1277, 0.739], ["Sb", "2a", 0.2727, 0.2591, 0.261], ["Sb", "2a", 0.2852, 0.2284, 0.5671], ["Sb", "2a", 0.4382, 0.3729, 0.059], ["Sb", "2a", 0.4984, 0.0451, 0.4709], ["Sb", "2a", 0.4991, 0.4591, 0.72], ["Sb", "2a", 0.6744, 0.1516, 0.2994], ["Sb", "2a", 0.695, 0.2163, 0.0095], ["Sb", "2a", 0.8708, 0.2893, 0.8156], ["Sb", "2a", 0.9265, 0.3507, 0.5367], ["S", "2a", 0.0456, 0.1606, 0.2173], ["S", "2a", 0.0553, 0.4003, 0.8542], ["S", "2a", 0.0817, 0.1117, 0.5479], ["S", "2a", 0.1004, 0.459, 0.5546], ["S", "2a", 0.2536, 0.2793, 0.734], ["S", "2a", 0.3062, 0.2233, 0.0896], ["S", "2a", 0.4256, 0.0807, 0.9591], ["S", "2a", 0.4696, 0.4059, 0.2628], ["S", "2a", 0.5157, 0.341, 0.6089], ["S", "2a", 0.5184, 0.037, 0.2827], ["S", "2a", 0.5389, 0.4934, 0.0532], ["S", "2a", 0.6364, 0.1969, 0.4676], ["S", "2a", 0.6543, 0.1684, 0.8114], ["S", "2a", 0.8676, 0.3228, 0.0107], ["S", "2a", 0.8795, 0.0176, 0.6876], ["S", "2a", 0.9205, 0.2935, 0.3573]]}}, "notes_on_the_results": {"notes": ["Relaxed KSb₅S₈: space group Pc, 56 atoms in the primitive cell, 34.53 Å³ per atom, 3.11 g/cm³", "Neighbours: K1 has 7 S at 3.27 to 3.73 Å. K2 has 7 S at 3.32 to 3.90 Å [1 more S at 4.48 Å]. Sb1, Sb5, Sb6, Sb8 and Sb10 have 3 S at 2.45 to 2.56 Å [SbS₃ trigonal pyramid]. Sb2 and Sb7 have 4 S (3 at 2.45 to 2.67 and 1 at 3.13 to 3.20 Å) [SbS₄, with angles of 80 to 175°; more S from 3.39 Å]. Sb3 and Sb4 have 4 S at 2.51 to 2.99 Å [SbS₄, all to one side, with angles of 85 to 173°]. Sb9 has 5 S (3 at 2.56 to 2.58 and 2 at 3.11 to 3.23 Å) [SbS₃ trigonal pyramid]. S1, S2, S3 and S16 have 2 Sb at 2.47 to 2.73 Å (89 to 103° apart) and 1 K at 3.30 to 3.48 Å. S4, S10, S11 and S15 have 2 Sb at 2.48 to 2.69 Å (92 to 116° apart) and 2 K at 3.32 to 3.90 Å. S5, S8, S9 and S12 have 2 Sb at 2.49 to 2.67 Å (93 to 100° apart). S6 has 4 Sb (1 at 2.45 and 3 at 2.99 to 3.23 Å). S7 has 2 Sb at 2.52 and 2.55 Å (121° apart). S13 has 3 Sb (1 at 2.45, 1 at 2.86 and 1 at 3.11 Å) and 1 K at 3.27 Å. S14 has 3 Sb (1 at 2.55, 1 at 2.58 and 1 at 3.13 Å, the nearest two 97° apart) and 1 K at 3.85 Å. The shortest Sb–Sb distance is 3.66 Å.", "DFT ends in this structure both from the starting structure and from a learned potential's guess.", "Formation energy: −0.411 eV per atom, from bcc K (space group Im-3m), rhombohedral Sb (space group R-3m) and orthorhombic S₈ (space group Fddd).", "Magnetism: no moments survive from a start with parallel spins.", "Band gap (BLYP): 1.73 eV, indirect, from a point near k = (0.42, 0, −0.5) to the zone-boundary point k = (0, 0.5, 0). The least direct gap is 1.74 eV, at the zone-boundary point k = (0, 0.5, 0). Here k is in the reciprocal axes of the conventional cell."]}, "run_times": {"this_calculation": ["The learned potential PET-MAD, first guess at the structure, which DFT may not use (56 atoms): 15 s on 4 vCPUs (Intel Xeon).", "BLYP single point, 2 runs (56 atoms, 8 k-points, spin-polarised): 43 to 51 s each on 16 vCPUs.", "BLYP relaxation, 5 runs (56 atoms): from 16 s (4 k-points, 2 steps) to 99 s (8 k-points, 14 steps) on 16 vCPUs, summing to 5.0 min.", "BLYP single point with band energies, 3 runs (56 atoms, 6 k-points): from 57 s (bands at 20 k-points) to 2.1 min (bands at 40 k-points) on 16 vCPUs, summing to 5.0 min.", "Together these used 3.1 vCPU-hours."]}}